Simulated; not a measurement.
{"formula": "CsAg5Te3", "space_group": "P4_2/mnm", "property": "relaxed structure and ground state", "method": {"name": "r²SCAN", "program": "VASP 6.6.1", "in_general": "The crystal is relaxed with density functional theory in VASP, a plane-wave PAW code, using r²SCAN, a meta-GGA functional, with spin. DFT starts from a learned potential's guess (PET-MAD or PET-OMat) where that lies near the starting structure, and from the starting structure too where the guess goes far. A few collinear magnetic orders are tried wherever a moment survives, and the relaxation keeps the starting symmetry unless such an order lowers it. All this is at 0 K, for perfectly ordered crystals, without zero-point energy, spin–orbit coupling, a Hubbard U or long-range dispersion forces. VASP gives the energies, forces and stresses, and our own optimiser moves the atoms and the cell, with the stress corrected for the finite cutoff.", "caveats": ["Spin–orbit coupling, which is left out, may narrow or close this gap. In our tests on 257 tellurides, pooled over methods from PBE and r²SCAN to hybrids and G₀W₀, it took 0.2 eV off the gap in the median, and up to 0.6."]}, "values": {"volume_Å3_per_atom": 27.97, "density_g_per_cm3": 6.96, "formation_energy_eV_per_atom": -0.366, "cohesive_energy_eV_per_atom": 2.79, "band_gap_eV": 0.24, "least_direct_gap_eV": 0.24, "magnetic_order": "none"}, "structure": {"cell": {"a": 14.787, "c": 4.605}, "sites": [["Cs", "4f", 0.1115, 0.1115, 0], ["Ag", "4g", 0.1798, 0.8202, 0], ["Ag", "8i", 0.0157, 0.398, 0], ["Ag", "8i", 0.211, 0.4171, 0], ["Te", "4f", 0.3979, 0.3979, 0], ["Te", "8i", 0.1735, 0.6147, 0]], "relaxed_in": "r²SCAN", "starting_structure": "a measured one from the Crystallography Open Database", "before_relaxation": {"space_group": "P4_2/mnm", "cell": {"a": 14.672, "c": 4.601}, "sites": [["Cs", "4f", 0.1133, 0.1133, 0], ["Ag", "4g", 0.1762, 0.8238, 0], ["Ag", "8i", 0.0177, 0.3955, 0], ["Ag", "8i", 0.2142, 0.4184, 0], ["Te", "4f", 0.4003, 0.4003, 0], ["Te", "8i", 0.1721, 0.6154, 0]]}}, "measured": ["Measured at an unlisted temperature: a = 14.672 Å and c = 4.601 Å (Li et al., Journal of Alloys and Compounds, 1995; COD 1509919). The relaxed volume is 1.7% larger. In the measured cell, the relaxed fractional coordinates put every atom within 0.08 Å of its measured place."], "notes_on_the_results": {"notes": ["Relaxed CsAg₅Te₃: space group P4_2/mnm, 36 atoms in the primitive cell, 27.97 Å³ per atom, 6.96 g/cm³", "Neighbours: Cs has 8 Te (4 at 3.91 and 4 at 3.93 Å) [CsTe₈ cube]. Ag1 has 4 Te (2 at 2.82 and 2 at 3.04 Å) and 4 Ag at 3.16 Å [AgTe₄ tetrahedron, angles 94 to 113°]. Ag2 has 3 Te (1 at 2.80 and 2 at 2.93 Å) and 8 Ag at 2.90 to 3.17 Å. Ag3 has 4 Te (1 at 2.78, 1 at 2.98 and 2 at 3.02 Å) and 5 Ag (1 at 2.90, 2 at 3.16 and 2 at 3.17 Å) [AgTe₄ tetrahedron, angles 99 to 115°]. Te1 has 4 Ag (2 at 2.78 and 2 at 2.82 Å) and 4 Cs at 3.91 Å [TeAg₄Cs₄ square antiprism]. Te2 has 7 Ag at 2.80 to 3.04 Å and 2 Cs at 3.93 Å.", "Formation energy: −0.366 eV per atom, from bcc Cs (space group Im-3m), fcc Ag (space group Fm-3m) and trigonal Te (space group P3_121).", "Magnetism: no moments survive from a start with parallel spins.", "Band gap (r²SCAN): 0.24 eV, direct, at Γ. Spin–orbit coupling, which is left out, may narrow or close this gap. In our tests on 257 tellurides, pooled over methods from PBE and r²SCAN to hybrids and G₀W₀, it took 0.2 eV off the gap in the median, and up to 0.6."]}, "run_times": {"this_calculation": ["The learned potential PET-MAD, first guess at the structure, which DFT may not use (36 atoms): 12 s on 4 vCPUs (AMD EPYC).", "VASP, r²SCAN single point, 3 runs (36 atoms): from 13 min (6 k-points, spin-polarised, light settings) to 22 min (32 k-points) on 16 vCPUs (AMD EPYC), summing to 52 min.", "The learned potential PET-OMat, finite-difference Hessian to precondition DFT's relaxation (36 atoms): 14 s on 4 vCPUs (AMD EPYC).", "VASP, r²SCAN relaxation (36 atoms, 12 k-points, 3 steps): 30 min on 16 vCPUs (AMD EPYC).", "VASP, r²SCAN single point with band energies (36 atoms, 20 k-points, bands at 42 k-points): 61 min on 16 vCPUs (AMD EPYC).", "Together these used 38 vCPU-hours."]}}